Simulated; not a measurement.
{"formula": "BiInS3", "space_group": "P2_1/m", "property": "electric field gradients and quadrupole couplings", "method": {"name": "r²SCAN+rVV10", "program": "dft", "known_error": "In our tests on 74 crystals, 83 quadrupole couplings of various elements lay typically 10% from the measured ones, and within 25% four times in five, though small ones can be far off."}, "notes": ["The gradients are for atoms at rest. Vzz is the tensor's principal value of largest size. A coupling is the size of eQVzz/h, for the isotope's tabulated quadrupole moment Q (Stone, IAEA, INDC(NDS)-0833, 2021, and for Bi arXiv:2503.19488). A site's number counts its element's sites in the structure's order. The gradients are calculated with harder PAW data than usual, which can change the gradients at elements other than Bi by about a tenth.", "Spin–orbit coupling is left out, which can move the gradients at and beside Bi and In. In our tests it moved some heavy elements' by next to nothing, and Bi's in Bi₂Se₃ by over half.", "The remaining notes are on the crystal's structure and ground state.", "Without spin–orbit coupling, the gap in r²SCAN+rVV10 of a compound of Pb, Bi or Po can be far wider than the real one, as it is in PbTe and Bi₂Te₃.", "With spin–orbit coupling a gap in r²SCAN+rVV10 is usually too narrow, so it needn't be nearer the real one than the gap without."], "caution": "The crystal's structure or ground state is in some doubt; see the notes after the results.", "values": {"sites": {"Bi": {"Vzz_1e21_V_per_m2": 11.8, "asymmetry": 0.34, "Vzz_axis": "along a", "isotope": "209Bi", "quadrupole_coupling_size_MHz": 121, "highest_NQR_line_MHz": 19.9}, "In": {"Vzz_1e21_V_per_m2": 3.5, "asymmetry": 0.6, "isotope": "115In", "quadrupole_coupling_size_MHz": 65.4, "highest_NQR_line_MHz": 10.6}, "S1": {"Vzz_1e21_V_per_m2": -1.66, "asymmetry": 0.18, "isotope": "33S", "quadrupole_coupling_size_MHz": 2.78, "highest_NQR_line_MHz": 1.4}, "S2": {"Vzz_1e21_V_per_m2": -3.17, "asymmetry": 0.73, "isotope": "33S", "quadrupole_coupling_size_MHz": 5.31, "highest_NQR_line_MHz": 2.88}, "S3": {"Vzz_1e21_V_per_m2": 1.27, "asymmetry": 0.45, "isotope": "33S", "quadrupole_coupling_size_MHz": 2.13, "highest_NQR_line_MHz": 1.1}}}, "structure": {"cell": {"a": 6.535, "b": 3.887, "c": 9.791, "beta": 92.66}, "sites": [["Bi", "2e", 0.1092, 0.25, 0.3512], ["In", "2e", 0.7436, 0.25, 0.9946], ["S", "2e", 0.0713, 0.25, 0.851], ["S", "2e", 0.4269, 0.25, 0.1474], ["S", "2e", 0.748, 0.25, 0.4799]], "relaxed_in": "r²SCAN+rVV10", "starting_structure": "a calculated one from the Materials Project"}, "ground_state": {"method": "r²SCAN+rVV10", "program": "dft", "energy_above_hull_meV_per_atom": 29, "magnetic_order": "none"}, "notes_on_the_results": {"notes": ["By Löwdin's projections, Bi's p orbital along the axis of Vzz holds 0.69 electrons, and the two across it 0.73 each on average. These counts move charge from anions to cations, so they compare only between sites with like neighbours, and to about 0.03 electron. In our tests an imbalance of under 0.2 electron followed the gradient poorly.", "The remaining notes are on the crystal's structure and ground state.", "The crystal lies 29 meV per atom above another structure of this formula, one built by analogy with a form of InSbS₃, in space group Pnma."]}, "run_times": {"this_property": ["r²SCAN+rVV10 single point with electric field gradients (10 atoms, 150 k-points, 800 eV cutoff): 55 s on 4 vCPUs (AMD EPYC).", "r²SCAN+rVV10 single point (10 atoms, 150 k-points): 18 s on 4 vCPUs (AMD EPYC).", "Together these used 4.9 vCPU-minutes."]}}